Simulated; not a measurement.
{"material": "WSeTe on CdPSe₃", "family": "stacked monolayers of unlike semiconductors", "design": {"first": "CdPSe3", "second": "WSeTe"}, "what": "The band offsets of one monolayer on another. The barrier for an electron is the second sheet's conduction edge less the first's, and for a hole the first's valence edge less the second's. Where a sheet's two faces are of different elements, the one named last faces the other sheet. A polar sheet's free structure may be given either way up. No sheet's stability was tested. Structures are Cartesian, in Å.", "method": "Each free sheet is relaxed in r²SCAN+rVV10 within its structure type, after a rough relaxation in PBEsol. Its band edges against the vacuum are HSE06's, with r²SCAN's shift by spin–orbit coupling. A slightly strained common cell, relaxed in r²SCAN+rVV10, adds the dipole that joining makes. It stands for a twisted or incommensurate stack, on which the spacing and binding depend. The sheets' mixing of states and screening of each other are left out, as are excitons, and an alloy is one ordered cell. All is in VASP, without spin polarisation.", "check_against_measurements": {"summary": "No barrier for electrons was scored against a measurement in this family. Five between dichalcogenides of Mo, W or Pt were missed by 0.07 eV on average (Baranowski 2017, Li 2021, Catanzaro 2023, Zhao 2024, Zhang 2025). The one that was found for another sheet, from MoS₂ into BN, is converted from two measurements for holes that disagree (Xing 2020, Huberich 2026), and the calculation is 1.3 eV under their mean. The barrier for holes failed its check, mostly through doubtful measurements that it missed by up to 2.8 eV, as from WSe₂ into SnS₂ (Zribi 2019). It was 0.4 to 0.5 eV too small into BN from three dichalcogenides (Ulstrup 2019, Sushko 2020, Magorrian 2022), and 0.4 too large from MoSe₂ into PbI₂ (Xiao 2020). From WS₂ into GaS it is 0.97 eV, against 0.58 for stoichiometric GaS and 0.92 for a sulphur-poor film (Lu 2021). The least change below is a guess from those misses. No binding energy was checked.", "properties": {"barrier for electrons": {"bar": "unchecked", "least_change_taken_as_resolved": "0.6 eV"}}, "failed": {"barrier for holes": "an error in a change of 1.12 eV, against a bar of 0.35 and 1.07 for predicting no change, mostly through three doubtful measurements among nine"}}, "first": {"name": "CdPSe3", "formula": "CdPSe3", "structure_type": "a honeycomb of cations around pairs of P, like FePS₃", "edges_against_the_facing_vacuum_eV": {"r2SCAN": {"valence": -5.884, "conduction": -4.01}, "HSE06": {"valence": -6.225, "conduction": -3.851}, "HSE06_with_spin_orbit_shift": {"valence": -6.217, "conduction": -3.848}}, "edges_in_this_cell's_zone": ["K", "Γ"], "gap_eV": 2.368, "least_direct_gap_eV": 2.608, "vacuum_rise_from_far_to_facing_side_eV": 0.0, "before_relaxing": {"symbols": ["Cd", "Cd", "Se", "Se", "Se", "Se", "Se", "Se", "P", "P"], "cell": [[6.65399, 0.0, 0.0], [-3.326995, 5.762524, 0.0], [0.0, 0.0, 17.541777]], "positions": [[0.0, 0.0, 8.876897], [3.326995, 1.920841, 8.66488], [-1.003358, 1.968342, 7.0], [1.120682, 2.036079, 10.541777], [-1.120682, 5.647286, 7.0], [-2.124039, 3.773946, 10.541777], [1.003358, 5.715023, 10.541777], [2.124039, 3.90942, 7.0], [0.0, 3.841683, 7.637101], [0.0, 3.841683, 9.904676]]}, "relaxed": {"symbols": ["Cd", "Cd", "Se", "Se", "Se", "Se", "Se", "Se", "P", "P"], "cell": [[6.523914, 1e-06, 0.0], [-3.261958, 5.649875, 0.0], [0.0, 0.0, 17.546954]], "positions": [[0.0, 0.0, 8.832811], [3.261957, 1.883292, 8.714143], [-1.013118, 1.935481, 7.0], [1.079222, 1.973647, 10.546954], [-1.079223, 5.559521, 7.0], [-2.09234, 3.728418, 10.546954], [1.013117, 5.597686, 10.546954], [2.09234, 3.804749, 7.0], [-0.0, 3.766584, 7.644017], [-0.0, 3.766584, 9.902937]]}}, "second": {"name": "WSeTe", "formula": "WTeSe", "structure_type": "trigonal prisms, like MoS₂", "edges_against_the_facing_vacuum_eV": {"r2SCAN": {"valence": -4.731, "conduction": -3.255}, "HSE06": {"valence": -4.903, "conduction": -3.104}, "HSE06_with_spin_orbit_shift": {"valence": -4.648, "conduction": -3.154}}, "edges_in_this_cell's_zone": ["K", "K"], "gap_eV": 1.493, "least_direct_gap_eV": 1.493, "vacuum_rise_from_far_to_facing_side_eV": -0.772, "before_relaxing": {"symbols": ["Se", "W", "Te"], "cell": [[3.3667, 0.0, 0.0], [-1.68335, 2.915648, 0.0], [0.0, 0.0, 17.626594]], "positions": [[-0.0, 1.943765, 7.0], [0.0, 0.0, 8.681272], [-0.0, 1.943765, 10.626594]]}, "relaxed": {"symbols": ["Se", "W", "Te"], "cell": [[3.420132, 0.0, 0.0], [-1.710066, 2.961921, 0.0], [0.0, 0.0, 17.471381]], "positions": [[-0.0, 1.974614, 7.0], [-0.0, 0.0, 8.614194], [-0.0, 1.974614, 10.471381]]}}, "alignment": "type II, with electrons in CdPSe₃ and holes in WSeTe, 0.80 eV apart", "barriers_from_first_into_second_eV": {"electron": 0.696, "hole": -1.571}, "stack": {"principal_strains": [[-0.0271, -0.0271], [0.0295, 0.0295]], "spacing_A": 3.709, "rigid_binding_meV_per_A2": 15.07, "rise_of_second_sheet_by_the_dipole_eV": 0.002, "before_relaxing": {"symbols": ["Cd", "Cd", "Se", "Se", "Se", "Se", "Se", "Se", "P", "P", "Cd", "Cd", "Se", "Se", "Se", "Se", "Se", "Se", "P", "P", "Cd", "Cd", "Se", "Se", "Se", "Se", "Se", "Se", "P", "P", "Cd", "Cd", "Se", "Se", "Se", "Se", "Se", "Se", "P", "P", "Se", "W", "Te", "Se", "W", "Te", "Se", "W", "Te", "Se", "W", "Te", "Se", "W", "Te", "Se", "W", "Te", "Se", "W", "Te", "Se", "W", "Te", "Se", "W", "Te", "Se", "W", "Te", "Se", "W", "Te", "Se", "W", "Te", "Se", "W", "Te"], "cell": [[12.694699, 0.0, 0.0], [-6.34735, 10.993932, 0.0], [0.0, 0.0, 24.447335]], "positions": [[0.0, 0.0, 8.832811], [3.173675, 1.832322, 8.714143], [-0.985698, 1.883099, 7.0], [1.050014, 1.920232, 10.546954], [-1.050014, 5.409057, 7.0], [-2.035712, 3.627511, 10.546954], [0.985698, 5.446189, 10.546954], [2.035713, 3.701776, 7.0], [0.0, 3.664644, 7.644017], [0.0, 3.664644, 9.902937], [-3.173675, 5.496966, 8.832811], [0.0, 7.329287, 8.714143], [-4.159373, 7.380065, 7.0], [-2.123661, 7.417197, 10.546954], [-4.223689, 10.906023, 7.0], [-5.209387, 9.124477, 10.546954], [-2.187976, 10.943155, 10.546954], [-1.137962, 9.198742, 7.0], [-3.173674, 9.16161, 7.644017], [-3.173674, 9.16161, 9.902937], [6.347349, -0.0, 8.832811], [9.521024, 1.832322, 8.714143], [5.361651, 1.883099, 7.0], [7.397363, 1.920232, 10.546954], [5.297335, 5.409057, 7.0], [4.311637, 3.627511, 10.546954], [7.333048, 5.446189, 10.546954], [8.383062, 3.701776, 7.0], [6.34735, 3.664644, 7.644017], [6.34735, 3.664644, 9.902937], [3.173674, 5.496966, 8.832811], [6.347349, 7.329287, 8.714143], [2.187976, 7.380065, 7.0], [4.223688, 7.417197, 10.546954], [2.12366, 10.906023, 7.0], [1.137962, 9.124477, 10.546954], [4.159373, 10.943155, 10.546954], [5.209387, 9.198742, 7.0], [3.173675, 9.16161, 7.644017], [3.173675, 9.16161, 9.902937], [9.098637, 1.297583, 17.447335], [10.56341, 2.707061, 15.833141], [9.098637, 1.297583, 13.975954], [6.657349, 3.834644, 17.447335], [8.122122, 5.244122, 15.833141], [6.657349, 3.834644, 13.975954], [5.680834, 0.451896, 17.447335], [7.145607, 1.861374, 15.833141], [5.680834, 0.451896, 13.975954], [4.216061, 6.371705, 17.447335], [5.680834, 7.781183, 15.833141], [4.216061, 6.371705, 13.975954], [3.239546, 2.988957, 17.447335], [4.704319, 4.398435, 15.833141], [3.239546, 2.988957, 13.975954], [-4.084319, 10.60014, 17.447335], [3.727803, 1.015687, 15.833141], [-4.084319, 10.60014, 13.975954], [1.774773, 8.908766, 17.447335], [3.239545, 10.318245, 15.833141], [1.774773, 8.908766, 13.975954], [0.798257, 5.526018, 17.447335], [2.26303, 6.935496, 15.833141], [0.798257, 5.526018, 13.975954], [-0.178258, 2.14327, 17.447335], [1.286515, 3.552748, 15.833141], [-0.178258, 2.14327, 13.975954], [5.192576, 9.754453, 17.447335], [0.31, 0.17, 15.833141], [5.192576, 9.754453, 13.975954], [-1.643031, 8.063079, 17.447335], [-0.178258, 9.472558, 15.833141], [-1.643031, 8.063079, 13.975954], [10.075153, 4.680331, 17.447335], [-1.154773, 6.089809, 15.833141], [10.075153, 4.680331, 13.975954], [7.633864, 7.217392, 17.447335], [-3.596061, 8.626871, 15.833141], [7.633864, 7.217392, 13.975954]]}, "relaxed": {"symbols": ["Cd", "Cd", "Se", "Se", "Se", "Se", "Se", "Se", "P", "P", "Cd", "Cd", "Se", "Se", "Se", "Se", "Se", "Se", "P", "P", "Cd", "Cd", "Se", "Se", "Se", "Se", "Se", "Se", "P", "P", "Cd", "Cd", "Se", "Se", "Se", "Se", "Se", "Se", "P", "P", "Se", "W", "Te", "Se", "W", "Te", "Se", "W", "Te", "Se", "W", "Te", "Se", "W", "Te", "Se", "W", "Te", "Se", "W", "Te", "Se", "W", "Te", "Se", "W", "Te", "Se", "W", "Te", "Se", "W", "Te", "Se", "W", "Te", "Se", "W", "Te"], "cell": [[12.694699, 0.0, 0.0], [-6.34735, 10.993932, 0.0], [0.0, 0.0, 24.736758]], "positions": [[-0.000115, -0.000437, 8.869047], [3.173129, 1.833342, 8.756485], [-1.004742, 1.849266, 7.002236], [1.078882, 1.886536, 10.622724], [-1.068812, 5.438677, 7.002608], [-2.067015, 3.619898, 10.629416], [1.007299, 5.476644, 10.606131], [2.073075, 3.700823, 7.0], [0.000797, 3.662412, 7.668541], [0.002466, 3.658725, 9.948769], [-3.175896, 5.496313, 8.868674], [-0.000295, 7.329683, 8.749281], [-4.179542, 7.349221, 7.001299], [-2.112422, 7.376522, 10.613148], [-4.241941, 10.938479, 7.003318], [-5.249566, 9.125506, 10.630663], [-2.168791, 10.971508, 10.633817], [-1.103071, 9.199243, 7.002182], [-3.174847, 9.161552, 7.671092], [-3.177462, 9.161607, 9.954061], [6.347361, 0.002377, 8.868859], [9.520028, 1.83109, 8.75707], [5.342625, 1.851975, 7.00577], [7.41483, 1.889725, 10.635907], [5.279859, 5.4411, 7.004674], [4.280431, 3.632321, 10.633426], [7.353767, 5.479571, 10.634192], [8.42095, 3.701123, 7.003939], [6.348754, 3.665011, 7.673675], [6.3501, 3.666182, 9.956131], [3.175781, 5.495728, 8.867676], [6.34906, 7.329049, 8.757296], [2.171746, 7.348824, 7.001398], [4.239073, 7.392689, 10.630815], [2.105676, 10.939959, 7.000282], [1.091895, 9.126562, 10.608669], [4.172873, 10.97908, 10.627954], [5.246341, 9.198447, 7.004595], [3.172616, 9.163442, 7.669725], [3.172048, 9.165431, 9.950976], [9.099206, 1.298542, 17.731867], [10.559824, 2.710114, 16.151836], [9.099793, 1.298682, 14.329144], [6.657456, 3.833634, 17.731531], [8.119827, 5.245246, 16.151372], [6.656086, 3.831645, 14.328752], [5.679949, 0.453074, 17.731736], [7.14733, 1.861376, 16.150216], [5.686512, 0.453193, 14.329129], [4.219499, 6.36946, 17.734496], [5.682255, 7.778956, 16.150498], [4.215927, 6.362693, 14.336431], [3.239654, 2.986278, 17.73259], [4.70466, 4.39371, 16.151481], [3.233356, 2.985964, 14.333525], [-4.085165, 10.600571, 17.730552], [3.728788, 1.013997, 16.149147], [-4.084665, 10.602161, 14.328764], [1.777249, 8.911143, 17.735617], [3.243811, 10.320252, 16.152368], [1.782983, 8.906328, 14.342904], [0.795975, 5.526645, 17.736758], [2.266343, 6.934367, 16.158754], [0.795905, 5.52726, 14.348806], [-0.18047, 2.141257, 17.732473], [1.284273, 3.55029, 16.156126], [-0.185881, 2.146314, 14.334316], [5.194413, 9.753408, 17.731831], [0.308823, 0.168989, 16.148583], [5.195191, 9.750121, 14.32942], [-1.644251, 8.066258, 17.734561], [-0.174353, 9.476564, 16.155122], [-1.637638, 8.069801, 14.341103], [-2.622191, 4.681025, 17.733906], [-1.158456, 6.092302, 16.157045], [-2.624055, 4.687444, 14.333925], [7.634659, 7.217641, 17.732281], [-3.597852, 8.628689, 16.150941], [7.634057, 7.216665, 14.329342]]}}, "run_times": ["r²SCAN+rVV10 relaxation of a free sheet in VASP, on 5×5 k-points (10 atoms): 875 s on 16 vCPUs (AMD EPYC).", "r²SCAN and HSE06 bands of a free sheet in VASP, on 6×6 k-points (10 atoms): 151 s on 60 vCPUs (AMD EPYC).", "r²SCAN bands of a free sheet with spin–orbit coupling in VASP, on 6×6 k-points (10 atoms): 87 s on 60 vCPUs (AMD EPYC).", "r²SCAN+rVV10 relaxation of a free sheet in VASP, on 9×9 k-points (3 atoms): 325 s on 16 vCPUs (Intel Xeon).", "r²SCAN and HSE06 bands of a free sheet in VASP, on 18×18 k-points (3 atoms): 241 s on 16 vCPUs (Intel Xeon).", "r²SCAN bands of a free sheet with spin–orbit coupling in VASP, on 36×36 k-points (3 atoms): 333 s on 16 vCPUs (AMD EPYC).", "r²SCAN+rVV10 search for the stack's spacing in VASP, on 2×2 k-points (79 atoms): 4,073 s on 60 vCPUs (AMD EPYC).", "r²SCAN+rVV10 relaxation of the stack in VASP, on 2×2 k-points (79 atoms): 3,082 s on 60 vCPUs (AMD EPYC).", "r²SCAN+rVV10 energy and dipole of the stack in VASP, on 2×2 k-points (79 atoms): 3,193 s on 60 vCPUs (Intel Xeon).", "r²SCAN+rVV10 energy and dipole of the stack's lower sheet in VASP, on 2×2 k-points (40 atoms): 290 s on 60 vCPUs (AMD EPYC).", "r²SCAN+rVV10 energy and dipole of the stack's upper sheet in VASP, on 2×2 k-points (39 atoms): 529 s on 60 vCPUs (AMD EPYC)."]}